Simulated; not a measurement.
{"formula": "Cu2Ga2SeS3", "space_group": "C2", "property": "point defect", "of": {"defect": "Cu on Ga's site"}, "method": {"name": "r²SCAN supercell at one k-point, searched from several starting structures in PBEsol, corrected for its size, and set against HSE06's band edges", "program": "VASP 6.6.1, with our DFT code for the band edges and the permittivity, and pydefect 0.10.1 for the correction", "known_error": "This sort of defect wasn't checked systematically, but donors' levels deeper than 0.1 eV were 0.4 eV from measured ones on average, and anion vacancies' 0.6 eV; formation energies were 0.5 eV off for Schottky and Frenkel pairs, nearly all in halides, and a like calculation of neutral oxygen vacancies was 0.8 eV off."}, "notes": ["Charges from +2 to −4 were calculated, in a supercell of 48 atoms whose images lie 10.0 Å apart. There, at one mean-value k-point, away from Γ, VASP relaxed 23 defect structures with PBEsol, and then, with r²SCAN, the best at each charge that the defect held. A relaxation stops, often at its first step in the second functional, once it is predicted to gain under 4 meV more in the first or 8 meV in the second, and that gain is counted. One that runs out of steps may have up to 50 meV left. The size correction (after Kumagai and Oba) uses a static permittivity of 9.9 to 10.7 by axis.", "Where Cu has a partly filled d or f shell, its levels are less sure, since r²SCAN misplaces such a shell.", "Only the nearest neighbours are listed, so longer bonds may be left out.", "The remaining notes are on the crystal's structure and ground state.", "r²SCAN puts Cu's and Ag's filled d levels too high, so such a compound's gap is typically 0.6 to 1.1 eV too narrow, and can close."], "caution": "Some of these results are doubtful; see the notes after them.", "values": {"host_band_gap_eV": 1.93, "stable_charges": [0, -1, -2], "further_charges_may_be_stable": true, "transition_levels": [{"charges": "0/-1", "above_valence_band_eV": null, "below_conduction_band_eV": null}, {"charges": "-1/-2", "above_valence_band_eV": null, "below_conduction_band_eV": null}], "formation_energy_with_fermi_level_at_valence_band_top_eV": {"0": null, "-1": null, "-2": 2.38}, "formation_energy_with_fermi_level_in_mid_gap_eV": null, "growth_for_these_energies": {"favours_the_defect": "most", "chemical_potentials_from_elements_at_0_K_eV": {"Cu": 0.0, "Ga": -1.34}, "in_equilibrium_with": ["solid CuGaSe₂ from the Materials Project", "solid Cu₂GaSe₃ from OQMD"]}, "opposite_growth": {"chemical_potentials_from_elements_at_0_K_eV": {"Cu": 0.0, "Ga": -0.47}, "in_equilibrium_with": ["solid CuGaSe₂ from the Materials Project", "solid GaSe from the Materials Project"], "adds_to_formation_energy_eV": 0.87}, "unpaired_electrons": {"-1": 1, "-2": 0}}, "structure": {"cell": {"a": 11.926, "b": 5.38, "c": 5.397, "beta": 116.67}, "sites": [["Cu", "4c", 0.1324, 0, 0.8679], ["Ga", "4c", 0.1267, 0.4804, 0.3825], ["Se", "2a", 0, 0.7444, 0], ["S", "2b", 0, 0.2353, 0.5], ["S", "4c", 0.2498, 0.2355, 0.2522]], "relaxed_in": "r²SCAN", "starting_structure": "a calculated one from the Open Quantum Materials Database"}, "ground_state": {"method": "r²SCAN", "program": "our DFT code", "energy_above_hull_meV_per_atom": 5, "magnetic_order": "none"}, "notes_on_the_results": {"notes": ["Aligned by the mean electrostatic potential, HSE06's valence-band top lies 0.67 eV below r²SCAN's, and its conduction-band bottom 0.19 eV above r²SCAN's, whose gap is 1.07 eV with the supercell's settings. Unless it is said below, a deep level stays put while those edges move, so its depth changes by that edge's shift.", "The level (0/−1) isn't given: a further hole may well be held like the one before it, but this method can't show how deeply. It isn't known whether the defect can turn positive. It isn't clear whether one of its orbitals shifts with a band edge from r²SCAN to HSE06, which leaves its formation energy and its level (−1/−2) unsettled.", "At a charge of −2, it has 3 S at 2.28 Å and 1 Se at 2.43 Å, where Ga had 3 S at 2.30 Å and 1 Se at 2.40 Å. At a charge of −1, with one unpaired electron, it has 3 S at 2.28 Å and 1 Se at 2.41 Å, where Ga had 3 S at 2.30 Å and 1 Se at 2.40 Å.", "These energies put the crystal 5 meV per atom above its competing phases of other formulas, which is within the functional's error, so it is taken as level with them, which narrows the chemical potentials' range or fixes them.", "At a charge of −2 the defect can capture a hole from the valence-band top, which frees 1.32 eV. Its luminescence isn't settled, since its level (−1/−2) turns on whether one of its orbitals moves with a band edge, which is in doubt, so these numbers are only for information. The atoms then move, by 0.9 amu^½ Å in mass-weighted distance, and give 0.07 eV to phonons, so the emission peaks at 1.25 eV. Of that relaxation, 0.05 eV is the correction for the cell's size, mostly for the ions' polarisation beyond it. The motion and its forces are only those within the cell. They relax too little within the cell for the phonons' energy to be told from noise, but by a classical estimate the band is 0.14 eV wide at half its height at 300 K. As it came, that energy is 33 meV, for a Huang–Rhys factor of 2.1, which is only for information. The two states' parabolas cross 5.6 eV up, which is the classical barrier to capture without light. Any error in HSE06's gap passes into these energies.", "These further numbers aren't settled. By r²SCAN's own states, at +2, +1, 0, −1 and −2, (0/−1) lies 0.49 eV inside the valence band. A carrier in a wide orbital is counted from its band edge there, and moves with it from r²SCAN to HSE06. The energy of so spread a hole depends on the cell. At its one k-point, the perfect crystal's highest filled level lies 0.22 eV below the valence-band top.", "These numbers aren't settled, and are only for information. With the Fermi level at the valence-band top, the formation energy came out at 1.12 eV at a charge of +1, 0.98 eV or less at 0 and 1.05 eV at −1. A bound isn't a run's energy, but that of the next charge with a weakly bound carrier added. Counted from the valence-band top, the runs put the level (−1/−2) at 1.32 eV. In mid-gap the formation energy came out at 0.09 eV.", "With the Fermi level at the valence-band top, the formation energy is 2.36 eV at a charge of +2. By these runs that charge is never stable, and in a larger cell the defect may not keep it.", "With the Fermi level less than 0.74 eV below the conduction-band bottom its energy is below zero, so it would form until it had pushed the Fermi level back."]}, "run_times": {"this_property": ["Our DFT code, r²SCAN single point (8 atoms, 60 k-points): 6 s on 4 vCPUs (AMD EPYC).", "Our DFT code, HSE06 single point (8 atoms, 5×5×5 k-mesh): 72 s on 16 vCPUs (AMD EPYC).", "Our DFT code, r²SCAN single point with band energies (8 atoms, 128 k-points, bands at 4 k-points): 9 s on 4 vCPUs (AMD EPYC).", "Our DFT code, r²SCAN DFPT Γ-point phonons, permittivity and Born charges with their ground state (8 atoms, 128 k-points, 432-point k-mesh for the density and further k-points of its own for the field's response): 2.0 min on 16 vCPUs (AMD EPYC).", "pydefect, finite-size charge corrections, 29 runs: 2 to 3 s each on 4 vCPUs (AMD EPYC), summing to 63 s.", "Its runs, timed or not, include those on the perfect crystal, and any on an element, but not those behind its hull of competing phases."]}}